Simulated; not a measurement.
{"formula": "Nb6AlSn", "space_group": "Pm-3", "property": "magnetic moments under pressure", "method": {"name": "r²SCAN, from cells of slightly less and more volume with the shape and atoms relaxed, at 0 K", "program": "dft", "known_error": "In our tests of r²SCAN on three strongly magnetic metals, the net moment's fall with pressure was within 12% of the measured one in two of them, but three times too small in YFe₂, and in 29 crystals whose d ln m/d ln V was 1 or more, another meta-GGA found no magnetic order in half, and typically differed by a factor of two in the rest."}, "notes": ["The values leave out spin–orbit coupling."], "caution": "The crystal's structure or ground state is in some doubt; see the notes after the results.", "structure": {"cell": {"a": 5.245}, "sites": [["Nb", "6f", 0.2411, 0, 0.5], ["Al", "1a", 0, 0, 0], ["Sn", "1b", 0.5, 0.5, 0.5]], "relaxed_in": "r²SCAN", "starting_structure": "a calculated one from the Materials Project"}, "values": {"log_moment_slope_with_log_volume": 6.69, "hydrostatic_bulk_modulus_GPa": 167}, "ground_state": {"method": "r²SCAN", "program": "dft", "energy_above_hull_meV_per_atom": 23, "magnetic_order": "ferromagnetic", "kind_of_order_is_decided_in_this_method": false}, "notes_on_the_results": {"notes": ["With 2% less and more volume (steps of 0.02 in ln V), and the shape and atoms relaxed, in the same magnetic order, the pressure changes by +3.48 and −3.21 GPa, which is a bulk modulus of 167 GPa.", "The integral of the spin density's size, which is 0.17 μB per atom, changes by −14.25% when squeezed and by +12.51% when stretched, so d ln m/d ln V is 6.69. The net moment changes by −0.188 and +0.165 μB per formula unit.", "The remaining notes are on the crystal's structure and ground state.", "The magnetic order is undecided, since the lowest states are too close to rank with confidence. DFT often gives a metal weak moments that the real one lacks, so this one's may not be real."]}, "run_times": {"this_property": ["r²SCAN relaxation in a fixed cell, 3 runs (8 atoms, 686 k-points, spin-polarised): from 8 s (1 step) to 19 s (3 steps) on 16 vCPUs (AMD EPYC), summing to 44 s."]}}